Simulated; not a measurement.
{"formula": "Zr8Co2Zn", "space_group": "C2/m", "property": "orbital make-up of the electronic states", "method": {"name": "r²SCAN, with Löwdin's projections of the states", "program": "our DFT code", "known_error": "In our tests on 61 crystals, our DFT code and VASP agreed within 0.05 eV on a centre and 1 point on a share nine times in ten, but another choice of orbitals often changes a share by 10 to 60% of itself, and typically moves a centre by 0.1 eV, or by 0.3 for an early metal's d and 0.7 for a metal's p."}, "notes": ["Our DFT code projects the states on free atoms' orbitals, made orthogonal by Löwdin's method, and our own script averages over energy, so counts and shares are approximate.", "A shell's centre is the mean energy of the middle 80% of its filled states, over all its element's atoms, and its marks are the means around their 10% and 90% points. Its count includes its share of the bonds, so a formally empty shell has one too.", "In our tests against measurement (in arXiv:1505.05245 and arXiv:2007.11150), r²SCAN put the d states of Zn and Cd 1.6 to 3.2 eV too high.", "Energies are from the Fermi level, and states are counted down to −12 eV, or −17 for Zr 4d and Zn 3d. A shell may have gaps between its marks, so its centre is a mean and needn't be a level. Weight in a distant band can pull a mark far out, and the centre too.", "Densities of states are of both spins, and are converged to about 5%, except beside narrow peaks and in dips. Those at the Fermi level are averaged over about 0.1 eV, so beside a steep edge they take in its tail.", "The rest of the states lies in shells that aren't named, such as most elements' outer s, or in no orbital, as between the atoms. Most metals' empty p shells aren't projected on, so their neighbours' counts and shares take in part of that weight.", "The remaining notes are on the crystal's structure and ground state.", "r²SCAN puts the magnetic metals Cr, Fe and Co too low in energy beside many of their compounds, so one that has been made can seem unstable, most of all where that element is among its competing phases."], "structure": {"cell": {"a": 15.7, "b": 4.643, "c": 6.157, "beta": 99.89}, "sites": [["Zr", "4i", 0.0907, 0, 0.4458], ["Zr", "4i", 0.1734, 0, 0.9633], ["Zr", "4i", 0.3075, 0, 0.6702], ["Zr", "4i", 0.4605, 0, 0.2512], ["Co", "4i", 0.2928, 0, 0.2687], ["Zn", "2a", 0, 0, 0]], "relaxed_in": "r²SCAN", "starting_structure": "a calculated one from the Alexandria database"}, "values": {"filled_shells": {"Zr 4d": {"electrons_per_atom": 3.2, "centre_eV": -1.79, "lower_mark_eV": -3.4, "upper_mark_eV": -0.4}, "Co 3d": {"electrons_per_atom": 7.9, "centre_eV": -1.98, "lower_mark_eV": -2.8, "upper_mark_eV": -0.9}, "Zn 3d": {"electrons_per_atom": 9.9, "centre_eV": -7.39, "lower_mark_eV": -7.5, "upper_mark_eV": -7.3}}, "states_at_the_fermi_level_per_eV_per_atom": 0.53, "mean_states_per_eV_per_atom_in_ranges_from_the_fermi_level": {"−1.5 to 0 eV": 0.99, "−0.3 to 0 eV": 0.75, "0 to 0.3 eV": 0.51, "0 to 1.5 eV": 1.17}, "shares_at_the_fermi_level_percent": {"Zr 4d": 68, "Co 3d": 13, "the rest": 19}, "states_at_the_fermi_level_per_eV_per_atom_of_its_element": {"Zr 4d": 0.5, "Co 3d": 0.38, "Zn 3d": 0.013}}, "ground_state": {"method": "r²SCAN", "program": "our DFT code", "energy_above_hull_meV_per_atom": 78, "magnetic_order": "none"}, "notes_on_the_results": {"notes": ["Within 1.5 eV of the Fermi level the density of states, per eV and atom and averaged over about 0.1 eV, is highest (1.57) at +1.10 eV. Within 1.5 eV of the Fermi level it is lowest (0.51) at +0.15 eV."]}, "run_times": {"this_property": ["Our DFT code, r²SCAN single point with density of states (11 atoms, 384 k-points, 2,475-point k-mesh for the density of states): 73 s on 16 vCPUs (AMD EPYC)."]}}